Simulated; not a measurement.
{"formula": "Cu2SiS3", "space_group": "Cmc2_1", "property": "electronic permittivity and Born charges", "method": {"name": "HSE06 perturbation theory, with the ions held, on the structure from r²SCAN", "program": "dft", "known_error": "In our tests of HSE06 on 19 crystals without moments, the electronic permittivity was typically 2% from the measured one, and at worst 35% too low."}, "notes": ["The indices and the reflectance, at normal incidence, hold well below the gap and above the vibrations, and the polarisability is by Clausius and Mossotti's relation. A single permittivity is a mean over directions, and the single index and the reflectance follow from the mean electronic permittivity. The principal indices are listed lowest first, and the birefringence is their spread.", "Tensors have x along a and y in the plane of a and b, and a Born tensor is that of the atom at its site's listed position, with a row for each direction of the field. An element's sites are numbered in the structure's order.", "The structure's stability wasn't tested in HSE06.", "The remaining notes are on the crystal's structure and ground state.", "r²SCAN puts Cu's and Ag's filled d levels too high, so such a compound's gap is typically 0.6 to 1.1 eV too narrow, and can close."], "values": {"electronic_permittivity": 6.65, "refractive_index": 2.58, "principal_refractive_indices": [2.538, 2.564, 2.634], "birefringence": 0.096, "reflectance_below_the_gap": 0.195, "electronic_polarisability_Å3_per_formula_unit": 16.3, "electronic_permittivity_tensor": [[6.58, 0, 0], [0, 6.44, 0], [0, 0, 6.94]], "born_charges_e": [{"site": "Cu", "mean": 0.66, "tensor": [[0.64, 0.08, -0.03], [0.16, 0.66, 0], [-0.12, 0.07, 0.69]]}, {"site": "Si", "mean": 3.1, "tensor": [[3.15, 0, 0], [0, 2.96, 0.33], [0, -0.15, 3.18]]}, {"site": "S1", "mean": -1.59, "tensor": [[-0.74, 0, 0], [0, -1.76, -0.86], [0, -0.84, -2.27]]}, {"site": "S2", "mean": -1.42, "tensor": [[-1.85, 0.42, 0.28], [0.46, -1.26, -0.17], [0.22, -0.1, -1.15]]}]}, "structure": {"cell": {"a": 10.91, "b": 6.352, "c": 6.043}, "sites": [["Cu", "8b", 0.1614, 0.1637, 0], ["Si", "4a", 0, 0.3309, 0.4711], ["S", "4a", 0, 0.3449, 0.8428], ["S", "8b", 0.1616, 0.1771, 0.3749]], "relaxed_in": "r²SCAN", "starting_structure": "a calculated one from the Materials Project"}, "ground_state": {"method": "r²SCAN", "program": "dft", "energy_above_hull_meV_per_atom": 8, "magnetic_order": "none"}, "run_times": {"this_property": ["HSE06 single point (12 atoms, 3×3×3 k-mesh): 35 s on 16 vCPUs (AMD EPYC).", "HSE06 DFPT permittivity and Born charges with their ground state (12 atoms, 3×3×3 k-mesh, 4×4×4 k-mesh for the field's response in a reduced basis, 2×2×2 k-mesh for the exact exchange in that response): 9.8 min on 32 vCPUs (AMD EPYC).", "Together these used 5.4 vCPU-hours."]}}